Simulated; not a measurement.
{"formula": "Pd3Pt2Ag", "space_group": "P4/mmm", "property": "Bader charges", "method": {"name": "r²SCAN, with Bader's analysis of the density", "program": "our DFT code", "known_error": "In our tests on over 100 crystals, our DFT code's and VASP's mean charges of an element differed by 0.01 e in the median, and by about 0.3 e at most, in perchlorates, where our DFT code's match a calculation with all the electrons."}, "notes": ["Sites are numbered by element in the order of the structure's list, and are given only where an element's atoms differ by 0.05 e or more.", "A Bader charge is not an oxidation state: in a salt it's usually smaller, and in an alloy it also counts how the atoms share the space.", "Our own script averages the atoms' charges, and gives any maximum of the density on a bond between two like atoms of a non-metal or metalloid to those atoms.", "Electrons between the atoms, as in an electride, count as an atom's unless the density has a maximum there.", "The values leave out spin–orbit coupling."], "caution": "The crystal's structure or ground state is in some doubt; see the notes after the results.", "structure": {"cell": {"a": 2.774, "c": 11.987}, "sites": [["Pd", "1a", 0, 0, 0], ["Pd", "2g", 0, 0, 0.3276], ["Pt", "2h", 0.5, 0.5, 0.1632], ["Ag", "1d", 0.5, 0.5, 0.5]], "relaxed_in": "r²SCAN", "starting_structure": "a calculated one from the Alexandria database"}, "values": {"mean_charges_e": {"Pd": 0.05, "Pt": -0.13, "Ag": 0.12}, "charges_of_unlike_sites_e": {"Pd1": 0.15, "Pd2": 0.0}, "mean_basin_volumes_Å3": {"Pd": 14.7, "Pt": 16.3, "Ag": 15.5}}, "ground_state": {"method": "r²SCAN", "program": "our DFT code", "energy_above_hull_meV_per_atom": 20, "magnetic_order": "ferromagnetic", "kind_of_order_is_decided_in_this_method": false}, "notes_on_the_results": {"notes": ["The remaining notes are on the crystal's structure and ground state.", "The magnetic order is undecided, since the lowest states are too close to rank with confidence. DFT often gives a metal weak moments that the real one lacks, so this one's may not be real.", "Spin–orbit coupling takes the ground state's largest spin moment from 0.42 to 0.13 μB."]}, "run_times": {"this_property": ["Our DFT code, r²SCAN single point with Bader charges (6 atoms, 1,296 k-points, spin-polarised): 61 s on 4 vCPUs (AMD EPYC)."]}}